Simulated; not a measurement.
{"formula": "Y3MgCu2", "space_group": "P4/mmm", "property": "orbital make-up of the electronic states", "method": {"name": "r²SCAN, with Löwdin's projections of the states", "program": "our DFT code", "known_error": "In our tests on 61 crystals, our DFT code and VASP agreed within 0.05 eV on a centre and 1 point on a share nine times in ten, but another choice of orbitals often changes a share by 10 to 60% of itself, and typically moves a centre by 0.1 eV, or by 0.3 for an early metal's d and 0.7 for a metal's p."}, "notes": ["Our DFT code projects the states on free atoms' orbitals, made orthogonal by Löwdin's method, and our own script averages over energy, so counts and shares are approximate.", "A shell's centre is the mean energy of the middle 80% of its filled states, over all its element's atoms, and its marks are the means around their 10% and 90% points. Its count includes its share of the bonds, so a formally empty shell has one too.", "Energies are from the Fermi level, and states are counted down to −12 eV, or −17 for Y 4d. A shell may have gaps between its marks, so its centre is a mean and needn't be a level. Weight in a distant band can pull a mark far out, and the centre too.", "Densities of states are of both spins, and are converged to about 5%, except beside narrow peaks and in dips. Those at the Fermi level are averaged over about 0.1 eV, so beside a steep edge they take in its tail.", "The rest of the states lies in shells that aren't named, such as most elements' outer s, or in no orbital, as between the atoms. Most metals' empty p shells aren't projected on, so their neighbours' counts and shares take in part of that weight.", "The d shell of Y is wide enough to take in part of the neighbours' states, so its weight in the filled states and at the Fermi level can be too high."], "structure": {"cell": {"a": 3.482, "c": 11.475}, "sites": [["Y", "1a", 0, 0, 0], ["Y", "2g", 0, 0, 0.2972], ["Mg", "1d", 0.5, 0.5, 0.5], ["Cu", "2h", 0.5, 0.5, 0.1555]], "relaxed_in": "r²SCAN", "starting_structure": "a calculated one from the Alexandria database"}, "values": {"filled_shells": {"Y 4d": {"electrons_per_atom": 2.3, "centre_eV": -1.71, "lower_mark_eV": -3.8, "upper_mark_eV": -0.3}, "Cu 3d": {"electrons_per_atom": 9.7, "centre_eV": -3.16, "lower_mark_eV": -3.5, "upper_mark_eV": -2.7}}, "states_at_the_fermi_level_per_eV_per_atom": 0.62, "mean_states_per_eV_per_atom_in_ranges_from_the_fermi_level": {"−1.5 to 0 eV": 0.67, "−0.3 to 0 eV": 0.68, "0 to 0.3 eV": 0.57, "0 to 1.5 eV": 0.83}, "shares_at_the_fermi_level_percent": {"Y 4d": 69, "Cu 3d": 5, "the rest": 25}, "states_at_the_fermi_level_per_eV_per_atom_of_its_element": {"Y 4d": 0.86, "Cu 3d": 0.1}}, "ground_state": {"method": "r²SCAN", "program": "our DFT code", "energy_above_hull_meV_per_atom": 20, "magnetic_order": "none"}, "notes_on_the_results": {"notes": ["Within 1.5 eV of the Fermi level the density of states, per eV and atom and averaged over about 0.1 eV, is highest (1.37) at +0.55 eV. It stays above half of that from +0.33 to +0.88 eV. Within 1.5 eV of the Fermi level it is lowest (0.38) at the lower end of that range."]}, "run_times": {"this_property": ["Our DFT code, r²SCAN single point with density of states (6 atoms, 300 k-points, 2,166-point k-mesh for the density of states): 31 s on 4 vCPUs (AMD EPYC)."]}}